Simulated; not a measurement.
{"formula": "Hf4NbZn3", "space_group": "P4/mmm", "property": "Bader charges", "method": {"name": "r²SCAN, with Bader's analysis of the density", "program": "our DFT code", "known_error": "In our tests on over 100 crystals, our DFT code's and VASP's mean charges of an element differed by 0.01 e in the median, and by about 0.3 e at most, in perchlorates, where our DFT code's match a calculation with all the electrons."}, "notes": ["Sites are numbered by element in the order of the structure's list, and are given only where an element's atoms differ by 0.05 e or more.", "A Bader charge is not an oxidation state: in a salt it's usually smaller, and in an alloy it also counts how the atoms share the space.", "Our own script averages the atoms' charges, and gives any maximum of the density on a bond between two like atoms of a non-metal or metalloid to those atoms.", "Electrons between the atoms, as in an electride, count as an atom's unless the density has a maximum there.", "The values leave out spin–orbit coupling."], "structure": {"cell": {"a": 3.327, "c": 13.278}, "sites": [["Hf", "2g", 0, 0, 0.1299], ["Hf", "2g", 0, 0, 0.3776], ["Nb", "1c", 0.5, 0.5, 0], ["Zn", "1d", 0.5, 0.5, 0.5], ["Zn", "2h", 0.5, 0.5, 0.2554]], "relaxed_in": "r²SCAN", "starting_structure": "a calculated one from the Alexandria database"}, "values": {"mean_charges_e": {"Hf": 0.95, "Nb": -0.63, "Zn": -1.06}, "charges_of_unlike_sites_e": {"Hf1": 0.85, "Hf2": 1.06}, "mean_basin_volumes_Å3": {"Hf": 17.1, "Nb": 21.3, "Zn": 19.2}}, "ground_state": {"method": "r²SCAN", "program": "our DFT code", "energy_above_hull_meV_per_atom": 41, "magnetic_order": "none"}, "run_times": {"this_property": ["Our DFT code, r²SCAN single point with Bader charges (8 atoms, 676 k-points): 34 s on 4 vCPUs (AMD EPYC)."]}}